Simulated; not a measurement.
{"material": "PdGa₅ on AlN(000-1)", "family": "contacts to nitride semiconductors", "design": {"semiconductor": "AlN", "face": "(000-1)", "contact": "PdGa5"}, "name": "PdGa₅ on AlN(000-1)", "semiconductor": "AlN", "semiconductor_face": "(000-1)", "contact": "PdGa5", "contact_structure": "relaxed from COD 1522867", "contact_space_group": "I4/mcm", "spin": "none, so any magnetic order is left out", "terminating_element": null, "segregated_element": null, "method": "Periodic cells of alternating semiconductor and contact, each with two interfaces and its own orientation of the contact, which takes the strain. The learned potential PET-MAD chose each cell's endings and arrangement. Our DFT code then relaxed all but the semiconductor's middle in r²SCAN (PAW, 480 eV). A barrier joins r²SCAN's Fermi level to the bulk's HSE06 band edges through the electrostatic potential in that middle, with spin–orbit coupling in the valence edge. It is the named face's, and the interface energy is the mean of that face's and the opposite one's. The interface energy is against the bulk semiconductor and the strained contact, whose strain energy is the learned potential's, at the chemical potentials given, which are in the middle of any range that is left free, and against the pure element for any added atoms. That with no reservoir has each cell at the potentials that favour it least, of those that the two crystals allow. A relaxation has settled once its forces are under 0.12 eV/Å and the next step promises under 0.03 eV, or once they are under 0.35 eV/Å and two steps have gained under 0.03 eV.", "check_against_measurements": {"summary": "This method failed its comparison with measurements on such contacts. Against published electron barriers of 13 contacts on GaN and AlN, it was 1.16 eV off (root mean square), though studies of n-type and p-type layers differ by more than that among themselves. Within one study, the difference between two contacts was 1.00 eV off, which is worse than the 0.42 eV of predicting none. AlGaN₂, BN, most compounds and interface energies are unchecked. That comparison came before the search was made to favour stoichiometric faces, and a rerun of most of its cases was still worse than predicting none. The calculated gaps of GaN and AlN are 3.15 and 5.61 eV, against a measured 3.43 (Liu et al., MRS Proceedings) and 6.02 (Physical Review B 82, 075208, 2010). So these values are this method's, and aren't known to be a real contact's.", "properties": {}}, "notes": ["with one cell, the barrier is that of the arrangement found, and another search could give a different one", "on this polar face the barrier is rough, as the potential's slope in the semiconductor's middle is followed in a straight line to the face", "every interface is clean and at 0 K; the search lets the outer 3 to 4 Å of each crystal mix, which for a reactive metal can take up most or all of the contact, as that may be only 11 Å thick", "the search is short and can miss the lowest arrangement, and the barriers have no image lowering or band bending", "the k-mesh is shifted to leave out the zone's centre, so states at a band's very edge aren't sampled; a negative barrier means that the Fermi level lies in the band, and its size is rough", "VASP supplied the band edges' small steps from the k-mesh to the true extrema, and the spin–orbit shift", "in choosing the cells, any more or less N than a stoichiometric face has was priced at whichever end of the semiconductor's range of chemical potentials favours it least", "the search could add or remove outer atoms, so the element that meets the contact needn't be the one that usually ends this face"], "electron_barrier_eV": 2.86, "hole_barrier_eV": 2.75, "hse06_band_gap_eV": 5.61, "interface_energy_J_per_m2": 1.57, "interface_energy_with_no_reservoir_J_per_m2": 1.73, "values_are": "means over the cells", "cells_without_a_result": 0, "barrier_standard_error_eV": 0.27, "barrier_standard_error_is": "from the 0.27 eV by which such a contact's cells usually scatter", "chemical_potentials_against_the_elements_eV": {"Al": -1.63, "N": -1.63, "Pd": -0.66, "Ga": -0.13}, "cells": [{"contact_face": "(103)", "contact_strains_percent": [-0.9, -3.5], "area_angstrom2": 66.8, "formula": "Al72Ga45N72Pd11", "electron_barrier_eV": 2.86, "hole_barrier_eV": 2.75, "interface_energy_J_per_m2": 1.57, "rough_electron_barrier_at_the_opposite_face_eV": 2.35, "k_mesh": [4, 4, 1], "largest_force_eV_per_angstrom": 0.025, "relaxation_settled": true, "thickest_mixed_layer_angstrom": 0.0, "contact_atoms": 56, "contact_atoms_over_3.6_angstrom_from_the_semiconductors": 39, "structure_from_the_learned_potential": {"lattice_angstrom": [[-3.106, 5.38, 0.0], [-7.765, -8.069, 0.0], [-3.527, -2.109, 37.051]], "species": ["Ga", "Ga", "Pd", "Ga", "Ga", "Ga", "Pd", "Ga", "Ga", "Ga", "Ga", "Ga", "Ga", "Ga", "Pd", "Pd", "Pd", "Al", "Al", "Al", "Al", "Al", "Al", "Al", "Al", "N", "N", "N", "N", "N", "N", "N", "N", "Al", "Al", "Al", "Al", "Al", "Al", "Al", "Al", "N", "N", "N", "N", "N", "N", "N", "N", "Al", "Al", "Al", "Al", "Al", "Al", "Al", "Al", "N", "N", "N", "N", "N", "N", "N", "N", "Al", "Al", "Al", "Al", "Al", "Al", "Al", "Al", "N", "N", "N", "N", "N", "N", "N", "N", "Al", "Al", "Al", "Al", "Al", "Al", "Al", "Al", "N", "N", "N", "N", "N", "N", "N", "N", "Al", "Al", "Al", "Al", "Al", "Al", "Al", "Al", "N", "N", "N", "N", "N", "N", "N", "N", "Al", "Al", "Al", "Al", "Al", "Al", "Al", "Al", "N", "N", "N", "N", "N", "N", "N", "N", "Al", "Al", "Al", "Al", "Al", "Al", "Al", "Al", "N", "N", "N", "N", "N", "N", "N", "N", "Al", "Al", "Al", "Al", "Al", "Al", "Al", "Al", "N", "N", "N", "N", "N", "N", "N", "N", "Ga", "Ga", "Ga", "Ga", "Ga", "Ga", "Ga", "Pd", "Ga", "Pd", "Ga", "Ga", "Ga", "Ga", "Ga", "Ga", "Pd", "Ga", "Ga", "Ga", "Ga", "Ga", "Pd", "Ga", "Ga", "Ga", "Ga", "Ga", "Pd", "Ga", "Ga", "Ga", "Ga", "Ga", "Pd", "Ga", "Ga", "Ga", "Ga"], "cartesian_positions_angstrom": [[-4.254, 0.462, -15.506], [-7.563, -5.329, -15.567], [-1.657, 0.875, -15.391], [-4.745, 3.695, -15.024], [-8.34, -0.736, -14.976], [-6.842, 1.583, -14.944], [-8.267, -3.289, -14.105], [-5.868, -2.301, -13.774], [-8.837, -5.788, -13.241], [-5.531, 0.082, -13.121], [-3.124, 0.755, -13.05], [-10.196, -2.309, -12.824], [-6.516, -4.752, -12.914], [-2.565, -1.836, -12.669], [-4.211, -3.69, -12.488], [-3.13, 3.334, -12.372], [-7.821, -1.079, -12.432], [-6.275, 0.022, -10.32], [-1.594, 2.703, -10.29], [-7.761, -2.627, -10.276], [-3.116, -0.003, -10.253], [-4.627, 2.708, -10.245], [-6.146, -5.41, -10.26], [-3.12, 5.313, -10.216], [-4.624, -2.716, -10.2], [-7.755, -4.47, -9.803], [-1.55, 0.898, -9.725], [-4.68, 0.895, -9.73], [-6.178, -1.783, -9.701], [-3.088, -1.776, -9.648], [-9.35, -1.816, -9.656], [-3.101, 3.568, -9.556], [-4.665, -4.488, -9.574], [-7.76, -4.48, -7.789], [-4.67, 0.894, -7.764], [-1.552, 0.9, -7.755], [-6.203, -1.786, -7.752], [-9.328, -1.799, -7.728], [-3.1, -1.787, -7.723], [-4.656, -4.485, -7.692], [-3.105, 3.578, -7.675], [-7.76, -2.694, -7.208], [-3.107, 0.014, -7.195], [-9.294, -5.382, -7.188], [-6.226, -5.382, -7.185], [-4.667, 2.675, -7.166], [-6.203, -0.006, -7.17], [-0.011, 0.003, -7.168], [-4.657, -2.68, -7.171], [-7.761, -2.693, -5.273], [-6.206, -0.004, -5.257], [-4.663, 2.682, -5.253], [-6.217, -5.38, -5.263], [-4.66, -2.684, -5.257], [-3.106, 0.006, -5.267], [-9.305, -5.382, -5.263], [-0.004, 0.004, -5.254], [-9.315, -1.796, -4.696], [-4.659, -4.484, -4.697], [-3.106, -1.788, -4.692], [-7.764, -4.48, -4.689], [-6.216, -1.796, -4.689], [-4.658, 0.892, -4.684], [-3.102, 3.583, -4.699], [-1.556, 0.898, -4.689], [-9.318, -1.793, -2.781], [-4.659, -4.483, -2.781], [-3.106, -1.793, -2.781], [-7.765, -4.483, -2.781], [-6.212, -1.793, -2.781], [-4.659, 0.897, -2.781], [-3.106, 3.586, -2.781], [-1.553, 0.897, -2.781], [-7.765, -2.69, -2.193], [-6.212, 0.0, -2.193], [-4.659, 2.69, -2.193], [-6.212, -5.38, -2.193], [-4.659, -2.69, -2.193], [-3.106, 0.0, -2.193], [-9.318, -5.38, -2.193], [0.0, 0.0, -2.193], [-7.765, -2.69, -0.294], [-6.212, 0.0, -0.294], [-4.659, 2.69, -0.294], [-6.212, -5.38, -0.294], [-4.659, -2.69, -0.294], [-3.106, 0.0, -0.294], [-9.318, -5.38, -0.294], [0.0, 0.0, -0.294], [-9.318, -1.793, 0.294], [-4.659, -4.483, 0.294], [-3.106, -1.793, 0.294], [-7.765, -4.483, 0.294], [-6.212, -1.793, 0.294], [-4.659, 0.897, 0.294], [-3.106, 3.586, 0.294], [-1.553, 0.897, 0.294], [-9.318, -1.793, 2.193], [-4.659, -4.483, 2.193], [-3.106, -1.793, 2.193], [-7.765, -4.483, 2.193], [-6.212, -1.793, 2.193], [-4.659, 0.897, 2.193], [-3.106, 3.586, 2.193], [-1.553, 0.897, 2.193], [-7.765, -2.69, 2.781], [-6.212, 0.0, 2.781], [-4.659, 2.69, 2.781], [-6.212, -5.38, 2.781], [-4.659, -2.69, 2.781], [-3.106, 0.0, 2.781], [-9.318, -5.38, 2.781], [0.0, 0.0, 2.781], [-7.764, -2.692, 4.675], [-6.211, 0.0, 4.676], [-4.658, 2.692, 4.677], [-6.212, -5.381, 4.678], [-4.657, -2.688, 4.674], [-3.102, 0.002, 4.679], [-9.318, -5.381, 4.676], [0.001, -0.001, 4.679], [-9.316, -1.796, 5.277], [-4.659, -4.481, 5.273], [-3.106, -1.793, 5.278], [-7.768, -4.486, 5.278], [-6.212, -1.796, 5.274], [-4.659, 0.898, 5.272], [-3.105, 3.585, 5.282], [-1.549, 0.899, 5.281], [-4.657, 0.9, 7.16], [-9.316, -1.803, 7.168], [-1.545, 0.902, 7.177], [-3.106, -1.789, 7.17], [-3.102, 3.586, 7.178], [-7.773, -4.489, 7.169], [-4.662, -4.476, 7.163], [-6.213, -1.798, 7.163], [-3.104, 0.007, 7.756], [-6.213, -5.384, 7.758], [-10.865, -2.694, 7.783], [-4.659, 2.69, 7.777], [-7.761, -2.698, 7.779], [-1.555, 2.692, 7.802], [-6.214, -0.001, 7.756], [-4.66, -2.684, 7.783], [-3.075, 0.031, 9.636], [-6.207, -5.384, 9.627], [-4.666, 2.688, 9.665], [-0.014, 0.006, 9.681], [-7.764, -2.716, 9.666], [-6.218, 0.002, 9.628], [-4.659, -2.673, 9.679], [-1.558, 2.662, 9.716], [-3.101, -1.769, 10.237], [-1.542, 0.887, 10.268], [-9.302, -1.801, 10.242], [-4.666, 0.891, 10.226], [-4.659, -4.471, 10.224], [-3.117, 3.581, 10.293], [-7.756, -4.502, 10.273], [-6.232, -1.796, 10.268], [-3.025, -1.354, 12.163], [-4.612, 0.573, 12.169], [-9.314, -1.62, 12.197], [-3.355, 3.741, 12.24], [-4.721, -4.662, 12.188], [-7.576, -4.749, 12.219], [-6.444, -1.519, 12.217], [-1.26, 0.734, 12.523], [-5.888, 2.051, 13.638], [-8.034, -2.991, 13.931], [-1.859, 2.882, 14.034], [-5.411, -2.805, 14.111], [-7.349, -7.205, 14.574], [-2.334, 0.154, 14.682], [-5.006, -0.24, 15.081], [-6.614, -4.906, 15.42], [-7.123, 1.148, 15.707], [-2.283, -2.28, 15.926], [-7.346, -1.41, 15.977], [-8.921, -3.582, 16.201], [-2.985, 2.368, 16.418], [-4.998, -2.149, 17.037], [-3.168, -0.173, 17.139], [-0.528, 0.229, 16.996], [-5.406, 1.007, 17.76], [-5.034, -4.759, 17.858], [-7.718, -5.389, 17.904], [-4.829, 3.422, 18.565], [-2.184, 3.959, 18.436], [-8.263, -2.037, 18.517], [-2.245, 1.346, 18.991], [-4.055, -0.901, 19.403], [-6.01, -2.732, 19.553], [-7.649, -7.431, 19.821], [-6.018, -5.333, 20.024], [-6.468, 0.518, 20.193], [-8.284, -4.029, 20.532], [-3.116, 3.21, 20.675], [-2.866, -2.553, 21.299]]}, "structure_relaxed_in_r2scan": {"lattice_angstrom": [[-3.106, 5.38, 0.0], [-7.765, -8.069, 0.0], [-3.53, -2.102, 37.003]], "species": ["Ga", "Ga", "Pd", "Ga", "Ga", "Ga", "Pd", "Ga", "Ga", "Ga", "Ga", "Ga", "Ga", "Ga", "Pd", "Pd", "Pd", "Al", "Al", "Al", "Al", "Al", "Al", "Al", "Al", "N", "N", "N", "N", "N", "N", "N", "N", "Al", "Al", "Al", "Al", "Al", "Al", "Al", "Al", "N", "N", "N", "N", "N", "N", "N", "N", "Al", "Al", "Al", "Al", "Al", "Al", "Al", "Al", "N", "N", "N", "N", "N", "N", "N", "N", "Al", "Al", "Al", "Al", "Al", "Al", "Al", "Al", "N", "N", "N", "N", "N", "N", "N", "N", "Al", "Al", "Al", "Al", "Al", "Al", "Al", "Al", "N", "N", "N", "N", "N", "N", "N", "N", "Al", "Al", "Al", "Al", "Al", "Al", "Al", "Al", "N", "N", "N", "N", "N", "N", "N", "N", "Al", "Al", "Al", "Al", "Al", "Al", "Al", "Al", "N", "N", "N", "N", "N", "N", "N", "N", "Al", "Al", "Al", "Al", "Al", "Al", "Al", "Al", "N", "N", "N", "N", "N", "N", "N", "N", "Al", "Al", "Al", "Al", "Al", "Al", "Al", "Al", "N", "N", "N", "N", "N", "N", "N", "N", "Ga", "Ga", "Ga", "Ga", "Ga", "Ga", "Ga", "Pd", "Ga", "Pd", "Ga", "Ga", "Ga", "Ga", "Ga", "Ga", "Pd", "Ga", "Ga", "Ga", "Ga", "Ga", "Pd", "Ga", "Ga", "Ga", "Ga", "Ga", "Pd", "Ga", "Ga", "Ga", "Ga", "Ga", "Pd", "Ga", "Ga", "Ga", "Ga"], "cartesian_positions_angstrom": [[-4.261, 0.417, -15.478], [-7.594, -5.357, -15.588], [-1.694, 0.867, -15.433], [-4.666, 3.674, -14.984], [-8.354, -0.771, -14.932], [-6.85, 1.612, -14.912], [-8.312, -3.322, -14.068], [-5.918, -2.313, -13.655], [-8.846, -5.832, -13.289], [-5.544, 0.129, -13.111], [-3.109, 0.735, -13.062], [-10.182, -2.311, -12.766], [-6.543, -4.825, -12.957], [-2.551, -1.902, -12.664], [-4.266, -3.711, -12.476], [-3.128, 3.283, -12.42], [-7.816, -1.088, -12.396], [-6.272, 0.006, -10.321], [-1.609, 2.706, -10.33], [-7.768, -2.614, -10.32], [-3.114, -0.0, -10.279], [-4.631, 2.709, -10.292], [-6.142, -5.408, -10.27], [-3.114, 5.324, -10.241], [-4.631, -2.718, -10.233], [-7.76, -4.471, -9.807], [-1.556, 0.9, -9.725], [-4.678, 0.894, -9.727], [-6.179, -1.792, -9.677], [-3.095, -1.774, -9.651], [-9.352, -1.809, -9.632], [-3.107, 3.576, -9.564], [-4.659, -4.492, -9.57], [-7.762, -4.477, -7.825], [-4.67, 0.896, -7.79], [-1.552, 0.903, -7.785], [-6.203, -1.79, -7.768], [-9.328, -1.796, -7.742], [-3.102, -1.785, -7.749], [-4.655, -4.483, -7.707], [-3.107, 3.581, -7.704], [-7.761, -2.695, -7.193], [-3.106, 0.017, -7.188], [-9.295, -5.379, -7.185], [-6.228, -5.375, -7.175], [-4.668, 2.678, -7.163], [-6.201, -0.006, -7.161], [-0.013, 0.005, -7.16], [-4.654, -2.679, -7.157], [-7.763, -2.694, -5.28], [-6.206, -0.003, -5.264], [-4.664, 2.684, -5.264], [-6.22, -5.377, -5.271], [-4.658, -2.684, -5.262], [-3.106, 0.008, -5.277], [-9.306, -5.38, -5.276], [-0.006, 0.004, -5.263], [-9.317, -1.794, -4.688], [-4.66, -4.484, -4.688], [-3.105, -1.786, -4.683], [-7.766, -4.48, -4.679], [-6.216, -1.796, -4.681], [-4.658, 0.895, -4.677], [-3.104, 3.584, -4.691], [-1.556, 0.9, -4.681], [-9.318, -1.793, -2.781], [-4.659, -4.483, -2.781], [-3.106, -1.793, -2.781], [-7.765, -4.483, -2.781], [-6.212, -1.793, -2.781], [-4.659, 0.897, -2.781], [-3.106, 3.586, -2.781], [-1.553, 0.897, -2.781], [-7.765, -2.69, -2.193], [-6.212, 0.0, -2.193], [-4.659, 2.69, -2.193], [-6.212, -5.38, -2.193], [-4.659, -2.69, -2.193], [-3.106, 0.0, -2.193], [-9.318, -5.38, -2.193], [0.0, 0.0, -2.193], [-7.765, -2.69, -0.294], [-6.212, 0.0, -0.294], [-4.659, 2.69, -0.294], [-6.212, -5.38, -0.294], [-4.659, -2.69, -0.294], [-3.106, 0.0, -0.294], [-9.318, -5.38, -0.294], [0.0, 0.0, -0.294], [-9.318, -1.793, 0.294], [-4.659, -4.483, 0.294], [-3.106, -1.793, 0.294], [-7.765, -4.483, 0.294], [-6.212, -1.793, 0.294], [-4.659, 0.897, 0.294], [-3.106, 3.586, 0.294], [-1.553, 0.897, 0.294], [-9.318, -1.793, 2.193], [-4.659, -4.483, 2.193], [-3.106, -1.793, 2.193], [-7.765, -4.483, 2.193], [-6.212, -1.793, 2.193], [-4.659, 0.897, 2.193], [-3.106, 3.586, 2.193], [-1.553, 0.897, 2.193], [-7.765, -2.69, 2.781], [-6.212, 0.0, 2.781], [-4.659, 2.69, 2.781], [-6.212, -5.38, 2.781], [-4.659, -2.69, 2.781], [-3.106, 0.0, 2.781], [-9.318, -5.38, 2.781], [0.0, 0.0, 2.781], [-7.764, -2.691, 4.68], [-6.212, 0.001, 4.684], [-4.66, 2.691, 4.682], [-6.212, -5.38, 4.684], [-4.658, -2.688, 4.681], [-3.104, 0.002, 4.687], [-9.32, -5.381, 4.682], [-0.001, -0.0, 4.685], [-9.316, -1.796, 5.266], [-4.66, -4.479, 5.269], [-3.107, -1.793, 5.272], [-7.768, -4.484, 5.266], [-6.212, -1.795, 5.268], [-4.66, 0.899, 5.268], [-3.108, 3.585, 5.272], [-1.551, 0.899, 5.276], [-4.657, 0.902, 7.169], [-9.316, -1.803, 7.166], [-1.548, 0.903, 7.186], [-3.106, -1.788, 7.178], [-3.105, 3.586, 7.178], [-7.775, -4.488, 7.166], [-4.66, -4.472, 7.171], [-6.209, -1.798, 7.169], [-3.106, 0.006, 7.746], [-6.214, -5.383, 7.734], [-10.864, -2.694, 7.76], [-4.659, 2.693, 7.771], [-7.76, -2.698, 7.756], [-1.556, 2.698, 7.779], [-6.213, -0.001, 7.741], [-4.657, -2.68, 7.777], [-3.082, 0.029, 9.647], [-6.211, -5.384, 9.617], [-4.67, 2.69, 9.68], [-0.018, 0.008, 9.673], [-7.765, -2.716, 9.657], [-6.219, 0.002, 9.63], [-4.657, -2.67, 9.699], [-1.562, 2.669, 9.71], [-3.098, -1.764, 10.247], [-1.546, 0.895, 10.215], [-9.307, -1.802, 10.201], [-4.669, 0.892, 10.216], [-4.664, -4.476, 10.19], [-3.115, 3.586, 10.278], [-7.756, -4.502, 10.244], [-6.237, -1.796, 10.241], [-3.008, -1.318, 12.205], [-4.645, 0.525, 12.166], [-9.304, -1.628, 12.166], [-3.39, 3.774, 12.221], [-4.736, -4.718, 12.16], [-7.578, -4.773, 12.198], [-6.521, -1.539, 12.196], [-1.165, 0.766, 12.485], [-5.881, 2.035, 13.614], [-8.03, -3.005, 13.91], [-1.858, 2.886, 13.959], [-5.372, -2.846, 13.963], [-7.274, -7.216, 14.543], [-2.188, 0.16, 14.679], [-5.067, -0.3, 15.078], [-6.586, -4.877, 15.389], [-7.15, 1.144, 15.661], [-2.28, -2.301, 15.934], [-7.353, -1.421, 15.95], [-8.943, -3.631, 16.164], [-2.993, 2.382, 16.34], [-5.013, -2.196, 16.955], [-3.183, -0.139, 17.028], [-0.503, 0.277, 17.006], [-5.425, 1.027, 17.71], [-5.018, -4.801, 17.833], [-7.71, -5.39, 17.896], [-4.855, 3.441, 18.539], [-2.212, 3.929, 18.421], [-8.269, -2.068, 18.462], [-2.261, 1.313, 18.946], [-4.131, -0.936, 19.288], [-6.036, -2.758, 19.493], [-7.636, -7.428, 19.82], [-6.002, -5.344, 20.014], [-6.496, 0.542, 20.147], [-8.297, -4.009, 20.536], [-3.147, 3.163, 20.652], [-2.876, -2.506, 21.269]]}}], "notes_on_the_results": {"notes": ["the search could add or remove atoms at the chemical potentials given, as if from a reservoir, and the interface energy includes what that gained; had the two crystals been their only source, with pure elements left over, the same cells would give 1.73 J/m², or less if those elements reacted in turn"]}, "run_times": ["structure search with the learned potential PET-MAD (200 atoms): 936 s on 16 vCPUs (AMD EPYC).", "r²SCAN relaxation in our DFT code (200 atoms): 309 s on 16 vCPUs (AMD EPYC).", "r²SCAN single point in our DFT code (200 atoms): 1,175 s on 16 vCPUs (AMD EPYC)."]}